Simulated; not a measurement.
{"material": "amorphous As₂₃Ga₂₃Ge₂₁Se₃₃", "nominal_atomic_percent": {"As": 23.0, "Ga": 23.0, "Ge": 21.0, "Se": 33.0}, "how_its_cells_were_made": "A learned potential (a NEP) cooled 6 melts of about 100 atoms (starting temperature 1200 K) at 0.7 K/ps, under 0.3 GPa, and another, PET-MAD, annealed them. VASP, in r²SCAN+rVV10 without spin, then relaxed each glass's atoms and volume at 0 K. The melts were cooled under a load, which was chosen to bring six trial glasses near their measured densities. So fast a quench leaves more disorder than a real glass has, and the composition may really crystallise or unmix.", "cell": "Number 1 of 6. One cell's values scatter about the glass's.", "atoms_in_the_cell": {"As": 23, "Ga": 23, "Ge": 21, "Se": 33}, "structure": {"method": "A learned potential's quench, last relaxed in r²SCAN+rVV10 by our DFT code.", "cubic_cell_side_angstrom": 13.574, "positions_angstrom": {"As": [[9.86, 5.77, 6.37], [7.6, 0.46, 2.85], [2.84, 12.48, 11.45], [6.94, 13.13, 13.13], [0.36, 4.17, 9.31], [13.17, 7.52, 4.71], [11.22, 4.84, 4.57], [3.24, 13.54, 7.42], [3.94, 11.79, 2.73], [12.31, 7.37, 9.3], [3.94, 2.61, 2.63], [2.45, 11.88, 0.78], [4.04, 4.47, 9.71], [2.39, 3.36, 8.19], [10.42, 12.21, 0.1], [0.59, 4.55, 12.12], [6.26, 0.52, 6.68], [11.15, 9.26, 8.07], [3.29, 3.08, 5.07], [2.94, 5.45, 4.61], [1.82, 1.13, 9.07], [2.68, 8.13, 10.99], [3.76, 0.39, 3.81]], "Ga": [[3.79, 9.92, 5.79], [0.98, 9.96, 0.75], [7.97, 5.98, 4.72], [3.55, 7.52, 13.18], [11.72, 0.14, 12.19], [7.53, 11.67, 11.18], [7.5, 0.92, 8.76], [9.96, 3.7, 7.75], [8.5, 7.53, 10.46], [6.13, 12.27, 1.75], [6.51, 5.71, 12.7], [9.13, 3.68, 11.32], [4.75, 6.43, 5.86], [11.07, 7.96, 5.98], [7.2, 9.29, 4.19], [12.58, 6.0, 2.85], [5.72, 1.53, 12.33], [7.38, 8.98, 0.18], [0.82, 11.59, 10.33], [9.95, 2.95, 3.96], [3.06, 4.12, 11.99], [11.52, 12.7, 4.31], [3.11, 6.68, 9.04]], "Ge": [[13.04, 3.82, 5.79], [5.69, 2.75, 5.73], [0.9, 5.83, 5.94], [12.51, 3.24, 0.03], [0.06, 2.51, 3.84], [0.55, 13.17, 1.6], [8.17, 0.13, 5.23], [0.08, 12.79, 5.73], [0.77, 6.4, 8.3], [13.26, 0.72, 7.91], [0.16, 8.16, 11.21], [2.03, 11.51, 6.77], [0.63, 9.77, 4.37], [6.34, 2.51, 3.37], [12.28, 2.98, 7.96], [4.24, 12.76, 9.48], [11.96, 12.05, 1.99], [0.01, 6.62, 13.16], [3.91, 10.25, 11.36], [9.05, 0.75, 0.59], [1.31, 0.42, 3.83]], "Se": [[5.38, 1.28, 9.92], [9.78, 1.8, 6.04], [3.51, 1.93, 12.95], [9.42, 8.22, 4.14], [11.52, 6.55, 0.8], [7.78, 10.48, 2.07], [6.01, 7.18, 3.85], [5.68, 10.72, 9.72], [11.17, 2.39, 11.38], [6.25, 6.8, 10.62], [10.11, 5.83, 11.06], [6.06, 10.79, 5.63], [4.34, 5.4, 0.21], [4.5, 8.1, 7.55], [7.31, 3.37, 12.89], [12.66, 9.74, 2.22], [4.91, 9.56, 13.5], [11.53, 1.45, 2.93], [8.75, 9.66, 11.9], [0.66, 4.22, 2.3], [8.9, 12.81, 9.62], [0.25, 1.0, 13.21], [8.12, 4.15, 2.93], [1.18, 10.08, 8.49], [13.23, 10.31, 12.17], [2.82, 8.76, 3.95], [1.67, 7.66, 1.13], [6.44, 4.84, 6.66], [7.87, 6.79, 0.74], [9.57, 11.82, 5.45], [8.84, 8.48, 8.28], [12.39, 12.83, 9.79], [8.08, 3.29, 9.15]]}}, "density": {"method": "The volume that VASP's r²SCAN+rVV10 gave after the learned potential's quench.", "known_error": "It was about 4% under the measured density in 32 chalcogenide glasses and films.", "g_per_cm3": 4.95}, "thermal_conductivity": {"method": "Calculated by the harmonic theory of Allen and Feldman, in r²SCAN+rVV10 without spin, by our plane-wave PAW DFT code. That relaxed the cell's atoms again at its volume, to 0.003 eV/Å, and found its force constants by perturbation theory, at 420 eV and Γ. They were interpolated to 4×4×4 wavevectors. The long-ranged forces of the Born charges are left out in this cell, where the filled and empty levels at that k-point, which may be a defect's, lie within 0.5 eV, and the levels there are smeared by 0.05 eV. A mode's diffusivity sums its couplings to the others by the heat flux, and we gave that sum's delta function a Gaussian's standard deviation of 0.52 meV, which is four spacings of the lower half of the modes. The modes have Bose–Einstein statistics, and the structure is frozen at every temperature. Anharmonicity, the long free paths of sound waves, any electrons' heat and a film's interfaces are left out.", "known_error": "It usually reads low, and it failed its check on changes. For about 35 chalcogenide glasses and films at room temperature, it gave a median of about 0.75 of the measured value, and 0.6 to 1.15 for eight in ten. Most bulk selenides read about 0.7, as did Ge₂Sb₂Te₅, the best-measured film, while one laboratory's films and two Te-rich glasses mostly read high. It followed the changes among bulk Ge–Ga–Se glasses, but among like tellurides it did worse than assuming none. Other temperatures are unchecked, and many such glasses soften or crystallise below 600 K.", "at_300_k_w_per_m_k": 0.237, "along_x_y_and_z_at_300_k_w_per_m_k": [0.24, 0.256, 0.215], "by_temperature_w_per_m_k": {"100 K": 0.202, "150 K": 0.221, "200 K": 0.23, "250 K": 0.235, "300 K": 0.237, "400 K": 0.24, "500 K": 0.241, "600 K": 0.242}}, "run_times": ["r²SCAN+rVV10 relaxation, perturbation theory and Allen–Feldman sums in our DFT code (100 atoms): 2,870 s on 16 vCPUs (AMD EPYC)."]}